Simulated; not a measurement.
{"formula": "V2Si2O7", "space_group": "P-1", "property": "magnetic ground state among collinear orders", "method": {"name": "r²SCAN+U (U = 1 eV on V)", "program": "dft", "known_error": "On oxides and halides with a U in our tests, it told rightly whether a magnet has a net moment or is an antiferromagnet in 158 of 184, missed measured ordered moments by 0.3 μB on average, and gave an order to 10 of 11 that really have none."}, "notes": ["The moments are spins alone, and a site's is that within a sphere whose radius is about 0.4 of its atom's shortest bond.", "In our tests on oxides, the gap in r²SCAN with a U missed measured ones by 0.5 eV on average, and was about as often too wide as too narrow."], "caution": "Some of these results are doubtful; see the notes after them.", "structure": {"cell": {"a": 4.639, "b": 5.111, "c": 5.321, "alpha": 105.66, "beta": 96.43, "gamma": 97.99}, "sites": [["V", "2i", 0.4905, 0.3237, 0.6915], ["Si", "2i", 0.095, 0.7725, 0.7707], ["O", "1a", 0, 0, 0], ["O", "2i", 0.2252, 0.4027, 0.3923], ["O", "2i", 0.2888, 0.9321, 0.6032], ["O", "2i", 0.29, 0.592, 0.9131]], "relaxed_in": "r²SCAN+U (U = 1 eV on V)", "starting_structure": "a calculated one from the Alexandria database"}, "values": {"magnetic_order": "antiferromagnetic", "kind_of_order_is_decided_in_this_method": true, "net_moment_μB_per_formula_unit": 0.0, "site_moments_μB": {"V": [1.55, -1.55]}, "list_of_orders": [{"order": "spins opposed in none of the V–V pairs at 3.08 Å, all at 3.40 Å and none at 4.63 Å", "energy_meV_per_magnetic_atom": -2.8}, {"order": "the ground state's order (spins opposed in all of the V–V pairs at 3.08 Å, all at 3.40 Å and none at 4.63 Å)", "energy_meV_per_magnetic_atom": -2.8}, {"order": "spins opposed in all of the V–V pairs at 3.08 Å, all at 3.40 Å and all at 4.63 Å", "energy_meV_per_magnetic_atom": -2.5}, {"order": "spins opposed in none of the V–V pairs at 3.08 Å, all at 3.40 Å and all at 4.63 Å", "energy_meV_per_magnetic_atom": -2.4}, {"order": "parallel spins", "energy_meV_per_magnetic_atom": 0}]}, "ground_state": {"method": "r²SCAN+U", "program": "dft", "energy_above_hull_meV_per_atom": 44}, "notes_on_the_results": {"notes": ["By their coarse meshes of k-points, the list's energies can be several meV off.", "Learned potentials relaxed some other structures of this formula and put them higher, and DFT didn't calculate them, so one may still be lower.", "Spins are opposed in all of the V–V pairs at 3.06 Å and in none at 3.28 Å. The spins form (001) layers 1.9 to 3.1 Å apart, two up and two down.", "This is the lowest state found from 17 collinear starts. The list's distances and energies, per V, are from rougher runs with fewer k-points, on the structure relaxed from parallel spins. With the two compared states relaxed and with the full k-points, this state lies 3.8 meV per V below parallel spins. The list leaves out further states, from +0.9 up.", "The electrons with a U may settle in several states, and this is the lowest that a search found in this cell."]}}